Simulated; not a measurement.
{"formula": "AgScO2", "space_group": "R-3m", "property": "Raman spectrum", "method": {"name": "harmonic modes at Γ, from force constants, Born charges and Raman tensors by perturbation theory in r²SCAN, with Placzek's formula for a powder's areas at 532 nm and 300 K, off resonance", "program": "The DFT code, with our own scripts for the modes, their symmetries and their areas", "known_error": "In our tests on 40 insulators, half of 110 measured Raman lines were met within 1.4%, and nine in ten within 7%; the line of largest area was the one that is measured strongest in 8 of 10 crystals (whose spectra we took from memory), and no efficiency was set against a measured one."}, "notes": ["Strongest means of largest area. Widths aren't calculated, and a narrow line may stand taller.", "Only a few kinds of bond are examined in naming a mode's motion, so it may also stretch others.", "The remaining notes are on the crystal's structure and ground state.", "r²SCAN puts Cu's and Ag's filled d levels too high, so such a compound's gap is typically 0.8 to 1.5 eV too narrow, and can close."], "structure": {"cell": {"a": 3.204, "c": 18.604}, "sites": [["Ag", "3a", 0, 0, 0], ["Sc", "3b", 0, 0, 0.5], ["O", "6c", 0, 0, 0.1116]], "relaxed_in": "r²SCAN", "starting_structure": "a calculated one from the Materials Project"}, "values": {"lines_allowed_by_symmetry": 2, "strongest_line_cm-1": 389, "strongest_line_percent_of_area": 89, "strongest_line_efficiency_1e-9_per_cm_per_sr": 230, "total_efficiency_1e-9_per_cm_per_sr": 260, "lines": [{"frequency_cm-1": 389, "symmetry": "Eg", "area_percent_of_strongest": 100, "kinetic_energy_and_motion": "O 100%; stretches Sc–O"}, {"frequency_cm-1": 640, "symmetry": "A1g", "area_percent_of_strongest": 12, "kinetic_energy_and_motion": "O 100%; stretches Ag–O"}], "optical_modes_by_where_symmetry_allows_them": {"Raman": "A1g + Eg", "infrared": "2A2u + 2Eu"}, "mean_electronic_permittivity": 5.38}, "ground_state": {"method": "r²SCAN", "program": "dft", "energy_above_hull_meV_per_atom": 0, "magnetic_order": "none"}, "notes_on_the_results": {"notes": ["A separate calculation of its harmonic spectrum, by frozen waves, found no imaginary mode at its own wavevectors."]}, "run_times": {"this_property": ["r²SCAN DFPT Γ-point phonons, permittivity and Born charges with their ground state (4 atoms, 196 k-points, further k-points of its own for the field's response): 20 s on 4 vCPUs (AMD EPYC).", "r²SCAN DFPT Raman tensors and χ⁽²⁾ with their ground state (4 atoms, 5×5×5 k-mesh, 8×8×8 k-mesh for the density and further k-points of its own for the field's response): 29 s on 16 vCPUs (AMD EPYC).", "Together these used 9.1 vCPU-minutes."]}}